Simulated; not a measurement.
{"formula": "Ag2BeSnSe4", "space_group": "I-4", "property": "point defect", "of": {"defect": "Se vacancy"}, "method": {"name": "DD-RSH-CAM supercell at one k-point, with the atoms held where r²SCAN+rVV10 left them after a search in PBEsol, and corrected for its size", "program": "VASP 6.6.1, with our DFT code for the band gap and the permittivities, and pydefect 0.10.1 for the correction", "known_error": "Seven anion vacancies' levels were 0.2 eV from measured ones on average."}, "notes": ["Charges from +2 to 0 were calculated, in a supercell of 48 atoms whose images lie 10.9 Å apart. There, at one mean-value k-point, away from Γ, VASP relaxed seven defect structures with PBEsol, and then, with r²SCAN+rVV10, the best at each charge that the defect held. A relaxation stops, often at its first step in the second functional, once it is predicted to gain under 4 meV more in the first or 8 meV in the second, and that gain is counted. One that runs out of steps may have up to 50 meV left. The size correction (after Kumagai and Oba) uses a static permittivity of 10.9 to 11.1 by axis.", "The remaining notes are on the crystal's structure and ground state.", "r²SCAN+rVV10 puts Cu's and Ag's filled d levels too high, so such a compound's gap is typically 0.6 to 1.1 eV too narrow, and can close."], "caution": "Some of these results are doubtful; see the notes after them.", "values": {"host_band_gap_eV": 1.77, "stable_charges": [2, 1, 0], "further_charges_may_be_stable": true, "transition_levels": [{"charges": "+2/+1", "above_valence_band_eV": 0.2, "below_conduction_band_eV": 1.57}, {"charges": "+1/0", "above_valence_band_eV": 0.29, "below_conduction_band_eV": 1.48}]}, "structure": {"cell": {"a": 5.965, "c": 10.844}, "sites": [["Ag", "2a", 0, 0, 0], ["Ag", "2c", 0, 0.5, 0.25], ["Be", "2b", 0, 0, 0.5], ["Sn", "2d", 0, 0.5, 0.75], ["Se", "8g", 0.2159, 0.227, 0.6127]], "relaxed_in": "r²SCAN+rVV10", "starting_structure": "a calculated one from the Alexandria database"}, "ground_state": {"method": "r²SCAN+rVV10", "program": "our DFT code", "energy_above_hull_meV_per_atom": 15, "magnetic_order": "none"}, "notes_on_the_results": {"notes": ["VASP then ran DD-RSH-CAM on three of the defect's structures and on the perfect cell, with the atoms held. Those are the states that were stable in r²SCAN or might become so, and the hybrid hasn't tested any other charge. The valence-band top is the perfect cell's highest level, moved by r²SCAN's step from its k-point to the true top, and the gap of 1.8 eV is DD-RSH-CAM's by our DFT code. These values leave out spin–orbit coupling, which narrows the ground state's gap by 0.04 eV. DD-RSH-CAM's share of exact exchange falls from 100% at short range to 12% at long range, which is the inverse of the crystal's electronic permittivity, and is half way between at 0.4 Å.", "As the Fermi level rises through the gap, the defect's charge goes from +2 to +1, then 0. (+2/+1) lies 0.20 eV above the valence-band top and 1.57 eV below the conduction-band bottom. (+1/0) lies 0.29 eV above the valence-band top and 1.48 eV below the conduction-band bottom. No negative state was found to be stable in the gap.", "Counting from the valence-band top, the study from r²SCAN+rVV10's energies, in HSE06's gap of 1.4 eV, has no level in the gap.", "At a charge of +2, its nearest Be (at first 2.23 Å away) moves about 0.65 Å outwards, its nearest Sn (at first 2.56 Å away) moves about 0.15 Å outwards, and its 2 nearest Ag (at first 2.64 Å away) move about 0.6 Å outwards. At a charge of +1, with one unpaired electron and 58% of the atoms' spin on one Sn and two Se, its nearest Be (at first 2.23 Å away) moves about 0.65 Å outwards, its nearest Sn (at first 2.56 Å away) moves about 0.35 Å inwards, and its 2 nearest Ag (at first 2.64 Å away) move about 0.55 Å outwards. At a charge of 0, its nearest Be (at first 2.23 Å away) moves about 0.7 Å outwards, its nearest Sn (at first 2.56 Å away) moves about 0.5 Å inwards, and its 2 nearest Ag (at first 2.64 Å away) move about 0.7 Å inwards.", "At a charge of +2, DD-RSH-CAM leaves a force of 0.7 eV/Å, net of any in the perfect cell, on an atom, so that state might gain up to some tenths of an eV by relaxing.", "No run was made at a negative charge, since the search stops where PBEsol shows no level of the defect's own for more electrons, so such a state isn't ruled out. That near the valence-band top, and at so high a charge, (+2/+1) may not lie in the gap at all, given the error of the correction for the cell's size. Not every starting structure settled in the search for a distortion that traps an electron at a charge of +2, so a lower state at a charge of +1 may have been missed.", "The charge +1 is stable by only 0.04 eV, which is within this method's error, so it may not be stable at all."]}, "run_times": {"this_property": ["Our DFT code, r²SCAN DFPT permittivity and Born charges with their ground state (8 atoms, 128 k-points, 9×9×9 k-mesh for the density and further k-points of its own for the field's response): 70 s on 16 vCPUs (AMD EPYC).", "Our DFT code, RPA@r²SCAN dielectric matrix at one q-point with its ground state (8 atoms, 4 k-points, 805 empty bands, 150 eV screening cutoff): 19 s on 16 vCPUs (AMD EPYC).", "Our DFT code, DD-RSH-CAM single point (8 atoms, 75 k-points): 50 s on 16 vCPUs (AMD EPYC).", "Our DFT code, DD-RSH-CAM's screened stand-in single point with band energies (8 atoms, 75 k-points, bands at 2 k-points): 63 s on 16 vCPUs (AMD EPYC).", "Our DFT code, r²SCAN single point, 2 runs (8 atoms): 10 s (4×4×4 k-mesh) and 19 s (200 k-points) on 4 vCPUs (AMD EPYC).", "Our DFT code, r²SCAN single point with band energies, 3 runs (8 atoms): from 12 s (5×5×5 k-mesh, bands at 4 k-points) to 32 s (128 k-points, bands at 97 k-points) on 4 vCPUs (AMD EPYC), summing to 59 s.", "Our DFT code, HSE06 single point with band energies (8 atoms, 75 k-points, bands at 2 k-points): 68 s on 16 vCPUs (AMD EPYC).", "Our DFT code, r²SCAN DFPT Γ-point phonons, permittivity and Born charges with their ground state (8 atoms, 128 k-points, 9×9×9 k-mesh for the density and further k-points of its own for the field's response): 1.9 min on 16 vCPUs (AMD EPYC).", "pydefect, finite-size charge corrections, 8 runs: 2 to 3 s each on 4 vCPUs, summing to 18 s.", "Its runs, timed or not, include those on the perfect crystal, and the semilocal search for the defect's structures."]}}